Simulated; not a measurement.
{"formula": "Sr2Mg3Al", "space_group": "R-3m", "property": "optical response and colour of a metal", "method": {"name": "r²SCAN", "program": "dft", "known_error": "In our tests on 21 metals, its reflectance near 633 nm missed the measured one by 4 percentage points in the median, but by 19 to 28 in copper, TiN and AuAl₂, and in an earlier test by 38 in VN."}, "notes": ["The spectrum is that of independent particles, without local fields or spin–orbit coupling. The free electrons' damping isn't calculated, but taken as 0.1 eV. The transitions between bands are smeared by 0.1 eV, and their lifetimes, which would smooth peaks and dips, are left out.", "A reflectance is a flat surface's at normal incidence, and the colour is that of its mirror reflection in daylight. They and ε are means over polarisations. The film is free-standing and has that mean ε, and the sunlight is AM1.5G. The sphere is far smaller than the wavelength, and a value for a range is a mean over photon energy. The dip is the lowest clear local minimum from 390 to 750 nm, and its place is only rough.", "The lowest plasmon is taken as the first energy at which ε₁ rises through zero with an ε₂ under 2, or under 5 if that zero is sharp. The strongest peak of energy loss can lie far higher. Over 8 eV ε₁ often grazes zero, so the plasmon can be many eV wide, and another zero could have counted. Its energy hasn't been tested against measurement."], "caution": "The crystal's structure or ground state is in some doubt; see the notes after the results.", "values": {"unscreened_plasma_energy_of_free_electrons_eV": 4.33, "least_unscreened_plasma_energy_over_polarisations_eV": 4.03, "polarisation_of_plasmon_and_onset": "along c", "lowest_plasmon_eV": 10.25, "interband_onset_eV": null, "reflectance_percent": {"450 nm": 53, "550 nm": 68, "633 nm": 73, "650 nm": 72}, "permittivity_at_633_nm": {"ε1": -12, "ε2": 11}, "dip_in_reflectance": {"wavelength_nm": 390, "reflectance_percent": 49}, "interband_ε2": {"0.5 eV": 86, "0.75 eV": 57, "1 eV": 34, "1.25 eV": 21, "1.5 eV": 16, "2 eV": 9.9, "3 eV": 6.6, "5 eV": 2.3}, "plasmonic_quality_−ε1/ε2_at_633_nm": 1.1, "colour_CIELAB": {"L*": 86, "a*": 2, "b*": 12, "C*": 12}, "sunlight_absorbed_by_an_opaque_piece_percent": 29, "daylight_through_a_10_nm_film_percent": 43, "width_of_hyperbolic_range_eV": 0.0, "absorption_of_a_small_sphere_in_water_um2_per_um3": {"400 to 700 nm": 31, "700 to 1350 nm": 4.4}, "mean_interband_ε2_from_800_to_2500_nm": 39}, "structure": {"cell": {"a": 6.249, "c": 15.469}, "sites": [["Sr", "6c", 0, 0, 0.3726], ["Mg", "9d", 0.5, 0, 0.5], ["Al", "3a", 0, 0, 0]], "relaxed_in": "r²SCAN", "starting_structure": "a calculated one from the Alexandria database"}, "ground_state": {"method": "r²SCAN", "program": "dft", "energy_above_hull_meV_per_atom": 30, "magnetic_order": "none"}, "notes_on_the_results": {"notes": ["The free electrons' plasma energy is 4.33 eV (4.0 across c and 4.9 along c). The plasmon is given for light polarised along c, where the crystal conducts best. With the transitions between bands, the lowest plasmon lies at 10.25 eV, where that polarisation's ε₁ rises through zero and ε₂, with the free electrons' part, is 0.21.", "For light polarised along c, the ε₂ of the transitions between bands is already over 1 at 0.3 eV, the lowest energy that is looked at, so no onset is given. A clear window, in which it stays under 1 just above the plasmon, is looked for only where the plasmon lies under 5 eV.", "At 633 nm, by axis, ε is −12 + 14i across c and −12 + 4.9i along c. Depending on the polarisation, it reflects 68% across c and 82% along c, a contrast of 13 points by the unrounded values.", "The absorption of a small sphere of it in water has no strong, clear peak between 0.5 and 5 eV, but rises to 212 μm² per μm³ by 5 eV. The sphere's plasmon needs ε₁ near −3.5 and a small ε₂.", "The remaining notes are on the crystal's structure and ground state.", "Another structure of this formula, one from the Materials Project in space group P6_3/mmc, lies 9 meV per atom below the crystal."]}, "run_times": {"this_property": ["r²SCAN single point with independent-particle optics (6 atoms, 7×7×7 k-mesh, 88 bands, k·p interpolation between the k-points): 37 s on 4 vCPUs (AMD EPYC)."]}}